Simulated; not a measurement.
{"formula": "RbCrO3Cl", "space_group": "P2_1/c", "property": "band gap", "method": {"name": "HSE06, without phonons or spin–orbit coupling, but for the values that name the coupling", "program": "dft", "known_error": "We have no test on chromates, and in our tests on 35 oxides of other early transition metals with wide gaps, HSE06 lay 1.0 eV above the measured edge of absorption on average."}, "notes": ["The chromate ion also absorbs light below this gap, by an excitation within the ion, so the gap is no edge of absorption.", "Coordinates of k are in the reciprocal axes of the conventional cell."], "values": {"band_gap_eV": 4.39, "gap_type": "indirect, but nearly direct", "valence_top_at": "zone-boundary point k = (0, 0.5, 0)", "conduction_bottom_at": "zone-boundary point k = (0.5, 0, 0)", "least_direct_gap_eV": 4.4, "least_direct_gap_at": "zone-boundary point k = (0.5, 0, 0)", "band_gap_with_spin_orbit_eV": 4.39}, "structure": {"cell": {"a": 8.038, "b": 7.583, "c": 8.023, "beta": 90.9}, "sites": [["Rb", "4e", 0.1833, 0.1446, 0.1353], ["Cr", "4e", 0.2223, 0.6275, 0.1299], ["Cl", "4e", 0.4521, 0.7213, 0.6411], ["O", "4e", 0.0718, 0.7341, 0.6178], ["O", "4e", 0.2072, 0.5113, 0.2953], ["O", "4e", 0.2233, 0.5011, 0.9707]], "relaxed_in": "r²SCAN", "starting_structure": "a measured one from the Crystallography Open Database"}, "ground_state": {"method": "r²SCAN", "program": "dft", "energy_above_hull_meV_per_atom": 5, "band_gap_eV": 3.13, "magnetic_order": "none"}, "notes_on_the_results": {"notes": ["Spin–orbit coupling doesn't change the gap in r²SCAN on this structure, and so is taken not to change HSE06's."]}, "run_times": {"this_property": ["HSE06 single point with band energies (24 atoms, 12 k-points, bands at 6 k-points): 37 s on 16 vCPUs (AMD EPYC).", "r²SCAN+SOC single point with band energies (24 atoms, 3×3×3 k-mesh, with a search for the band edges over many further k-points): 32 s on 16 vCPUs (AMD EPYC).", "Together these used 18 vCPU-minutes.", "Of these, the runs added for a study of the band edges with spin–orbit coupling (methods run: r²SCAN+SOC) used 8.5 vCPU-minutes.", "A calculation may also rest on runs that weren't added for it."]}}